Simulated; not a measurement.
{"series": "Core levels of the products of the adsorption of SiH2I2 on hydroxylated crystalline oxides", "what_changes": "the oxide", "about": "These values are gathered from the members' own records, and the series may have further members that aren't given here. A pair of members is compared in the methods that have both. The methods disagree on it if two put it in opposite orders, each by more than any stated margin, and it's otherwise too close to tell if one is within that margin. Signs are counted likewise. A percentage is null where the mean size is within the margin. Agreement between methods doesn't show that they're right.", "quantities": [{"quantity": "Si 2p3/2 binding energy from the clean face's vacuum level, in eV", "methods_and_checks": ["Plane-wave PAW DFT in VASP 6.6.1, as the difference of total energies with and without a core hole, corrected on a surface for the hole's periodic images. Each functional takes the same structure, which r²SCAN+rVV10 in our DFT code relaxed, mostly from a learned potential's proposal. Each element's binding energies are tied to one measured line, so the functionals' agreement on their size shows little, and it's their changes between members that test them. The runs have a frozen core, and on our test molecules r²SCAN's 2p shifts of Al, Si, P and S were on average 6 to 7% larger than all-electron PySCF's, by up to 0.6 eV, and some metals' were off by as large a share or more. A small shift whose initial- and final-state parts nearly cancel can be off by a larger one. A member with unlike atoms of an element gives the sort that its note names. Unless the quantity names an element, that atom can be of another element from one member to the next, as the one that binds comes first. Outside metals each face has its own zero, its vacuum level, so a change of binding energy between faces includes that of their potentials, and spectra wouldn't show it as it stands. Members can differ in their site and coverage, and their own records have the known errors."], "members": [{"member": "hydroxylated anatase TiO₂(001), with 4.7 terminal OH per nm²", "note": "2p3/2 of Si in H2ISi, bonded to 2 H and I, and to O of the surface; its sort is unchecked against measurements", "r²SCAN": 106.74, "HSE06": 106.84, "PBEsol": 106.62}, {"member": "hydroxylated wurtzite ZnO(0001), with 5.6 bridging OH per nm²", "note": "2p3/2 of Si in SiH2, bonded to 2 H, and to 2 O of the surface; its own record has a doubt; its sort is unchecked against measurements", "r²SCAN": 104.69, "HSE06": 104.69, "PBEsol": 104.6}, {"member": "hydroxylated monoclinic ZrO₂(-111), with 4.5 bridging OH per nm²", "note": "2p3/2 of Si in SiH2, bonded to 2 H, and to 2 O and Zr of the surface; its sort is unchecked against measurements", "r²SCAN": 106.51, "HSE06": 106.6, "PBEsol": 106.36}, {"member": "hydroxylated hexagonal La₂O₃(0001), with 10.0 OH per nm²", "note": "2p3/2 of Si in H2ISi, bonded to 2 H and I, and to O of the surface; its own record has a doubt; its sort is unchecked against measurements. Its energy was slow to settle, as La₂O₃'s is without a hole too.", "r²SCAN": 104.97, "HSE06": 105.04, "PBEsol": 104.88}], "agreement": {"margin": 0.1, "all methods": {"on_each_member's_sign": {"agree": 4, "disagree": 0}, "on_each_pair's_order": {"agree": 6, "disagree": 0}}, "HSE06 against r²SCAN": {"on_each_member's_sign": {"agree": 4, "disagree": 0}, "on_each_pair's_order": {"agree": 6, "disagree": 0}, "mean_difference": 0.065, "mean_absolute_difference_as_percent_of_the_mean_size": 0.1, "mean_absolute_difference_in_changes_between_members_as_percent_of_their_mean_size": 4.2}, "PBEsol against r²SCAN": {"on_each_member's_sign": {"agree": 4, "disagree": 0}, "on_each_pair's_order": {"agree": 6, "disagree": 0}, "mean_difference": -0.113, "mean_absolute_difference_as_percent_of_the_mean_size": 0.1, "mean_absolute_difference_in_changes_between_members_as_percent_of_their_mean_size": 2.7}}}, {"quantity": "shift from free SiH2I2's Si bonded to 2 H and 2 I, in eV", "methods_and_checks": ["Plane-wave PAW DFT in VASP 6.6.1, as the difference of total energies with and without a core hole, corrected on a surface for the hole's periodic images. Each functional takes the same structure, which r²SCAN+rVV10 in our DFT code relaxed, mostly from a learned potential's proposal. Each element's binding energies are tied to one measured line, so the functionals' agreement on their size shows little, and it's their changes between members that test them. The runs have a frozen core, and on our test molecules r²SCAN's 2p shifts of Al, Si, P and S were on average 6 to 7% larger than all-electron PySCF's, by up to 0.6 eV, and some metals' were off by as large a share or more. A small shift whose initial- and final-state parts nearly cancel can be off by a larger one. A member with unlike atoms of an element gives the sort that its note names. Unless the quantity names an element, that atom can be of another element from one member to the next, as the one that binds comes first. Outside metals each face has its own zero, its vacuum level, so a change of binding energy between faces includes that of their potentials, and spectra wouldn't show it as it stands. Members can differ in their site and coverage, and their own records have the known errors."], "members": [{"member": "hydroxylated anatase TiO₂(001), with 4.7 terminal OH per nm²", "note": "2p3/2 of Si in H2ISi, bonded to 2 H and I, and to O of the surface; counted from free SiH2I2's Si bonded to 2 H and 2 I; its sort is unchecked against measurements", "r²SCAN": -1.29, "HSE06": -1.23, "PBEsol": -1.35}, {"member": "hydroxylated wurtzite ZnO(0001), with 5.6 bridging OH per nm²", "note": "2p3/2 of Si in SiH2, bonded to 2 H, and to 2 O of the surface; counted from free SiH2I2's Si bonded to 2 H and 2 I; its own record has a doubt; its sort is unchecked against measurements", "r²SCAN": -3.33, "HSE06": -3.38, "PBEsol": -3.37}, {"member": "hydroxylated monoclinic ZrO₂(-111), with 4.5 bridging OH per nm²", "note": "2p3/2 of Si in SiH2, bonded to 2 H, and to 2 O and Zr of the surface; counted from free SiH2I2's Si bonded to 2 H and 2 I; its sort is unchecked against measurements", "r²SCAN": -1.52, "HSE06": -1.48, "PBEsol": -1.61}, {"member": "hydroxylated hexagonal La₂O₃(0001), with 10.0 OH per nm²", "note": "2p3/2 of Si in H2ISi, bonded to 2 H and I, and to O of the surface; counted from free SiH2I2's Si bonded to 2 H and 2 I; its own record has a doubt; its sort is unchecked against measurements. Its energy was slow to settle, as La₂O₃'s is without a hole too.", "r²SCAN": -3.05, "HSE06": -3.04, "PBEsol": -3.09}], "agreement": {"margin": 0.1, "all methods": {"on_each_member's_sign": {"agree": 4, "disagree": 0}, "on_each_pair's_order": {"agree": 6, "disagree": 0}}, "HSE06 against r²SCAN": {"on_each_member's_sign": {"agree": 4, "disagree": 0}, "on_each_pair's_order": {"agree": 6, "disagree": 0}, "mean_difference": 0.015, "mean_absolute_difference_as_percent_of_the_mean_size": 1.7, "mean_absolute_difference_in_changes_between_members_as_percent_of_their_mean_size": 4.7}, "PBEsol against r²SCAN": {"on_each_member's_sign": {"agree": 4, "disagree": 0}, "on_each_pair's_order": {"agree": 6, "disagree": 0}, "mean_difference": -0.0575, "mean_absolute_difference_as_percent_of_the_mean_size": 2.5, "mean_absolute_difference_in_changes_between_members_as_percent_of_their_mean_size": 2.2}}}, {"quantity": "I 3d5/2 binding energy from the clean face's vacuum level, in eV", "methods_and_checks": ["Plane-wave PAW DFT in VASP 6.6.1, as the difference of total energies with and without a core hole, corrected on a surface for the hole's periodic images. Each functional takes the same structure, which r²SCAN+rVV10 in our DFT code relaxed, mostly from a learned potential's proposal. Each element's binding energies are tied to one measured line, so the functionals' agreement on their size shows little, and it's their changes between members that test them. The runs have a frozen core, and on our test molecules r²SCAN's 2p shifts of Al, Si, P and S were on average 6 to 7% larger than all-electron PySCF's, by up to 0.6 eV, and some metals' were off by as large a share or more. A small shift whose initial- and final-state parts nearly cancel can be off by a larger one. A member with unlike atoms of an element gives the sort that its note names. Unless the quantity names an element, that atom can be of another element from one member to the next, as the one that binds comes first. Outside metals each face has its own zero, its vacuum level, so a change of binding energy between faces includes that of their potentials, and spectra wouldn't show it as it stands. Members can differ in their site and coverage, and their own records have the known errors."], "members": [{"member": "hydroxylated anatase TiO₂(001), with 4.7 terminal OH per nm²", "note": "3d5/2 of I, bonded to Ti of the surface; its sort is unchecked against measurements", "r²SCAN": 624.14, "HSE06": 624.21, "PBEsol": 624.19}, {"member": "hydroxylated wurtzite ZnO(0001), with 5.6 bridging OH per nm²", "note": "3d5/2 of I, bonded to Zn of the surface; its own record has a doubt; its sort is unchecked against measurements", "r²SCAN": 622.51, "HSE06": 622.46, "PBEsol": 622.63}, {"member": "hydroxylated monoclinic ZrO₂(-111), with 4.5 bridging OH per nm²", "note": "3d5/2 of I, bonded to 2 Zr of the surface; its sort is unchecked against measurements", "r²SCAN": 623.47, "HSE06": 623.51, "PBEsol": 623.59}, {"member": "hydroxylated hexagonal La₂O₃(0001), with 10.0 OH per nm²", "note": "3d5/2 of I, bonded to 2 La of the surface; its own record has a doubt; its sort is unchecked against measurements. Its energy was slow to settle, as La₂O₃'s is without a hole too.", "r²SCAN": 622.52, "HSE06": 622.53, "PBEsol": 622.63}], "agreement": {"margin": 0.1, "all methods": {"on_each_member's_sign": {"agree": 4, "disagree": 0}, "on_each_pair's_order": {"agree": 5, "disagree": 0, "too_close_to_tell": 1}}, "HSE06 against r²SCAN": {"on_each_member's_sign": {"agree": 4, "disagree": 0}, "on_each_pair's_order": {"agree": 5, "disagree": 0, "too_close_to_tell": 1}, "mean_difference": 0.0175, "mean_absolute_difference_as_percent_of_the_mean_size": 0.0, "mean_absolute_difference_in_changes_between_members_as_percent_of_their_mean_size": 6.7}, "PBEsol against r²SCAN": {"on_each_member's_sign": {"agree": 4, "disagree": 0}, "on_each_pair's_order": {"agree": 5, "disagree": 0, "too_close_to_tell": 1}, "mean_difference": 0.1, "mean_absolute_difference_as_percent_of_the_mean_size": 0.0, "mean_absolute_difference_in_changes_between_members_as_percent_of_their_mean_size": 3.8}}}, {"quantity": "shift from free SiH2I2's I bonded to Si, in eV", "methods_and_checks": ["Plane-wave PAW DFT in VASP 6.6.1, as the difference of total energies with and without a core hole, corrected on a surface for the hole's periodic images. Each functional takes the same structure, which r²SCAN+rVV10 in our DFT code relaxed, mostly from a learned potential's proposal. Each element's binding energies are tied to one measured line, so the functionals' agreement on their size shows little, and it's their changes between members that test them. The runs have a frozen core, and on our test molecules r²SCAN's 2p shifts of Al, Si, P and S were on average 6 to 7% larger than all-electron PySCF's, by up to 0.6 eV, and some metals' were off by as large a share or more. A small shift whose initial- and final-state parts nearly cancel can be off by a larger one. A member with unlike atoms of an element gives the sort that its note names. Unless the quantity names an element, that atom can be of another element from one member to the next, as the one that binds comes first. Outside metals each face has its own zero, its vacuum level, so a change of binding energy between faces includes that of their potentials, and spectra wouldn't show it as it stands. Members can differ in their site and coverage, and their own records have the known errors."], "members": [{"member": "hydroxylated anatase TiO₂(001), with 4.7 terminal OH per nm²", "note": "3d5/2 of I, bonded to Ti of the surface; counted from free SiH2I2's I bonded to Si; its sort is unchecked against measurements", "r²SCAN": -2.5, "HSE06": -2.44, "PBEsol": -2.46}, {"member": "hydroxylated wurtzite ZnO(0001), with 5.6 bridging OH per nm²", "note": "3d5/2 of I, bonded to Zn of the surface; counted from free SiH2I2's I bonded to Si; its own record has a doubt; its sort is unchecked against measurements", "r²SCAN": -4.12, "HSE06": -4.18, "PBEsol": -4.02}, {"member": "hydroxylated monoclinic ZrO₂(-111), with 4.5 bridging OH per nm²", "note": "3d5/2 of I, bonded to 2 Zr of the surface; counted from free SiH2I2's I bonded to Si; its sort is unchecked against measurements", "r²SCAN": -3.17, "HSE06": -3.13, "PBEsol": -3.05}, {"member": "hydroxylated hexagonal La₂O₃(0001), with 10.0 OH per nm²", "note": "3d5/2 of I, bonded to 2 La of the surface; counted from free SiH2I2's I bonded to Si; its own record has a doubt; its sort is unchecked against measurements. Its energy was slow to settle, as La₂O₃'s is without a hole too.", "r²SCAN": -4.12, "HSE06": -4.11, "PBEsol": -4.02}], "agreement": {"margin": 0.1, "all methods": {"on_each_member's_sign": {"agree": 4, "disagree": 0}, "on_each_pair's_order": {"agree": 5, "disagree": 0, "too_close_to_tell": 1}}, "HSE06 against r²SCAN": {"on_each_member's_sign": {"agree": 4, "disagree": 0}, "on_each_pair's_order": {"agree": 5, "disagree": 0, "too_close_to_tell": 1}, "mean_difference": 0.0125, "mean_absolute_difference_as_percent_of_the_mean_size": 1.2, "mean_absolute_difference_in_changes_between_members_as_percent_of_their_mean_size": 6.7}, "PBEsol against r²SCAN": {"on_each_member's_sign": {"agree": 4, "disagree": 0}, "on_each_pair's_order": {"agree": 5, "disagree": 0, "too_close_to_tell": 1}, "mean_difference": 0.09, "mean_absolute_difference_as_percent_of_the_mean_size": 2.6, "mean_absolute_difference_in_changes_between_members_as_percent_of_their_mean_size": 4.1}}}, {"quantity": "shift from the substrate's own line, of a surface atom that the species has changed, in eV", "methods_and_checks": ["Plane-wave PAW DFT in VASP 6.6.1, as the difference of total energies with and without a core hole, corrected on a surface for the hole's periodic images. Each functional takes the same structure, which r²SCAN+rVV10 in our DFT code relaxed, mostly from a learned potential's proposal. Each element's binding energies are tied to one measured line, so the functionals' agreement on their size shows little, and it's their changes between members that test them. The runs have a frozen core, and on our test molecules r²SCAN's 2p shifts of Al, Si, P and S were on average 6 to 7% larger than all-electron PySCF's, by up to 0.6 eV, and some metals' were off by as large a share or more. A small shift whose initial- and final-state parts nearly cancel can be off by a larger one. A member with unlike atoms of an element gives the sort that its note names. Unless the quantity names an element, that atom can be of another element from one member to the next, as the one that binds comes first. Outside metals each face has its own zero, its vacuum level, so a change of binding energy between faces includes that of their potentials, and spectra wouldn't show it as it stands. Members can differ in their site and coverage, and their own records have the known errors."], "members": [{"member": "hydroxylated anatase TiO₂(001), with 4.7 terminal OH per nm²", "note": "2p3/2 of surface Ti bonded to 5 O, and to I of the species; its sort is unchecked against measurements", "r²SCAN": -0.44, "HSE06": -0.55, "PBEsol": -0.4}, {"member": "hydroxylated wurtzite ZnO(0001), with 5.6 bridging OH per nm²", "note": "2p3/2 of surface Zn bonded to 3 O, and to I of the species; its own record has a doubt; its sort is unchecked against measurements. Its polar slab has a field that, by a PBEsol test of one ending, lowers the top's lines against the substrate's own by roughly 0.2 eV, which can be most of a shift.", "r²SCAN": 0.33, "HSE06": 0.35, "PBEsol": 0.31}, {"member": "hydroxylated monoclinic ZrO₂(-111), with 4.5 bridging OH per nm²", "note": "3d5/2 of surface Zr bonded to 7 O and H, and to Si of the species; its own record has a doubt; its sort is unchecked against measurements. Its energy was slow to settle, probably as electrons drifted into a level that the hole pulls down, so every functional's value may include some or all of that transfer.", "HSE06": 0.32, "PBEsol": 0.23}, {"member": "hydroxylated hexagonal La₂O₃(0001), with 10.0 OH per nm²", "note": "1s of surface O bonded to 3 La, and to Si of the species; its own record has a doubt; its sort is unchecked against measurements. Its energy was slow to settle, as La₂O₃'s is without a hole too.", "r²SCAN": 1.84, "HSE06": 1.85, "PBEsol": 1.67}]}]}